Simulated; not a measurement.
{"formula": "Nb3Ru4Zn", "space_group": "P4/mmm", "property": "Bader charges", "method": {"name": "r²SCAN, with Bader's analysis of the density", "program": "our DFT code", "known_error": "In our tests on over 100 crystals, our DFT code's and VASP's mean charges of an element differed by 0.01 e in the median, and by about 0.3 e at most, in perchlorates, where our DFT code's match a calculation with all the electrons."}, "notes": ["A Bader charge is not an oxidation state: in a salt it's usually smaller, and in an alloy it also counts how the atoms share the space.", "Our own script averages the atoms' charges, and gives any maximum of the density on a bond between two like atoms of a non-metal or metalloid to those atoms.", "Electrons between the atoms, as in an electride, count as an atom's unless the density has a maximum there."], "structure": {"cell": {"a": 4.409, "c": 6.226}, "sites": [["Nb", "1a", 0, 0, 0], ["Nb", "1b", 0, 0, 0.5], ["Nb", "1c", 0.5, 0.5, 0], ["Ru", "4i", 0, 0.5, 0.2523], ["Zn", "1d", 0.5, 0.5, 0.5]], "relaxed_in": "r²SCAN", "starting_structure": "a calculated one from the Alexandria database"}, "values": {"mean_charges_e": {"Nb": 1.22, "Ru": -0.98, "Zn": 0.25}, "mean_basin_volumes_Å3": {"Nb": 12.8, "Ru": 17.8, "Zn": 11.5}}, "ground_state": {"method": "r²SCAN", "program": "our DFT code", "energy_above_hull_meV_per_atom": 13, "magnetic_order": "none"}, "notes_on_the_results": {"notes": ["The remaining notes are on the crystal's structure and ground state.", "The crystal lies 13 meV per atom above another structure of this formula, one built by analogy with a form of MgNb₃Ru₄, in space group I4/mmm."]}, "run_times": {"this_property": ["Our DFT code, r²SCAN single point with Bader charges (8 atoms, 720 k-points): 23 s on 4 vCPUs (AMD EPYC)."]}}